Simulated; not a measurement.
{"formula": "ZrFeAs", "space_group": "Pnma", "property": "magnetocrystalline anisotropy and orbital moments", "method": {"name": "r²SCAN with spin–orbit coupling, in the projected form, by second variation, summed by tetrahedra, without the spins' canting", "program": "dft", "known_error": "On 20 ferromagnetic metals in our tests, given their measured structures and orders, it had the measured easy direction for 16 and the anisotropy constant within a factor of two for 10, but another order can reverse its sign. r²SCAN has no unique form for spins that can tilt. On 60 random magnets with small cells, in the DFT code but with smearing, older PAW data and coarser k-meshes, the spin–orbit part in its multicollinear form, which we trust less, differed from the projected form's by a median of 21%, and had the other sign for 6."}, "notes": ["These values belong to the calculated collinear order, which may well not be the real one, and another order would have others.", "The anisotropy is for 0 K, and includes the dipolar energy. We haven't tested the orbital moments against measurements.", "The remaining notes are on the crystal's structure and ground state.", "r²SCAN puts the magnetic metals Cr, Fe and Co too low in energy beside many of their compounds, so one that has been made can seem unstable, most of all where that element is among its competing phases.", "r²SCAN can give a metal moments that are too large, or that the real one lacks, and can choose the wrong order."], "values": {"anisotropy_constant_MJ_per_m3": 0.29, "anisotropy_energy_meV_per_magnetic_atom": 0.086, "easy_axis": "b", "hard_axis": "c", "direction_is_clear_of_the_k_point_error": true, "orbital_moments_μB": {"spins along b": {"Zr": -0.006, "Fe": 0.076}, "spins along a": {"Zr": -0.008, "Fe": 0.075}}}, "structure": {"cell": {"a": 6.601, "b": 3.711, "c": 7.845}, "sites": [["Zr", "4c", 0.0387, 0.25, 0.1695], ["Fe", "4c", 0.1278, 0.25, 0.5583], ["As", "4c", 0.2616, 0.25, 0.8681]], "relaxed_in": "r²SCAN", "starting_structure": "a calculated one from the Materials Project"}, "ground_state": {"method": "r²SCAN", "program": "dft", "energy_above_hull_meV_per_atom": 117, "magnetic_order": "antiferromagnetic"}, "notes_on_the_results": {"notes": ["In the calculated order, spins are parallel out to 3.71 Å, and opposed in all of the Fe–Fe pairs at 4.46 Å and in all at 4.63 Å. The real crystal's pattern can be another.", "Spin–orbit coupling is added to the collinear state by second variation. In r²SCAN the spin moments within atomic spheres are Zr ±0.04, Fe ±2.62 μB.", "The easiest direction is b. Spins along a cost 0.086 meV per magnetic atom more, and along c, the hardest, 0.180. The barrier between the first two is K = 0.288 MJ/m³, to within about 0.010 from the k-points and how they are summed.", "In meV per magnetic atom, the energy along a less that along b is made of +0.064 from spin–orbit coupling in second variation with smearing, +0.001 from removing the smearing and +0.022 from the dipolar fields between the atoms (without a sample's shape). Half the change in each element's spin–orbit energy is Zr +0.063, Fe −0.037, As +0.038. That splits what two elements cause together equally between them, and would add up to the first part if second order were exact.", "Orbital moments are means over a site's atoms, projected on orthogonalised (Löwdin) atomic orbitals, in second variation, and positive where parallel to the atom's spin.", "The dipolar part is summed over the spin density of the run without spin–orbit coupling. It leaves out each atom's field on itself, taking an atom to be all the points that lie nearest to it. With touching spheres as the atoms, it would be +0.021 meV per magnetic atom, in place of +0.022.", "In its projected form, r²SCAN sees the spin density only along the direction that is being tested, so a tilt of the spins away from that direction has no exchange field. Symmetry lets the spins cant when they lie along some of these directions. The projected form leaves out the energy of that canting, which can exceed the whole anisotropy, and reverse its sign.", "The finest k-mesh has 2,000 points. The directions' energies are summed on it by tetrahedra, which have no smearing but converge more slowly with the k-mesh. The density, the spin and orbital moments and the elements' shares have a Gaussian smearing of 0.1 eV. The PAW data and the cutoff, of 561 eV, are the defaults of the DFT code."]}, "run_times": {"this_property": ["r²SCAN single point (12 atoms, 250 k-points, spin-polarised): 59 s on 8 vCPUs (Intel Xeon).", "NumPy and SciPy, dipolar sum over the spin density: 8 s on 8 vCPUs (Intel Xeon).", "r²SCAN single point with force-theorem magnetic anisotropy, continued from the converged state (12 atoms, 250 k-points, 2,000-point k-mesh for the non-self-consistent bands, spin-polarised): 9.9 min on 8 vCPUs (Intel Xeon).", "Together these used 88 vCPU-minutes."]}}